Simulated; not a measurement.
{"fragment": "SiCH3", "formula": "SiCH3", "covered_by": "PF3*, 3 in the cell, or 2.9 a nm²", "face": "δ-Ni₂Si(100)", "about": "Part of a network of reactions for the thermal atomic layer deposition of Ni2Si on itself. The slab was cut from the crystal at rev-vdW-DF2's lattice (a = 5.016, b = 3.715, c = 7.040 Å), and is 6.9 Å thick, with its lowest 44% of atoms held and Ni outermost. In rev-vdW-DF2 it had the lowest surface energy, by only 1 to 3%, of 57 endings of 9 low-index faces that aren't polar, each in its smallest cell, at chemical potentials midway between those of the film's equilibria with its two neighbouring solids. In rev-vdW-DF2's tests of this slab with Cl, CO and an adatom, a finer k-mesh than the energies' moved an energy of adsorption by up to 0.007 eV (0.5%), a wider cell (where the site was the same) by 0.009 eV (0.7%), and more held layers by 0.07 eV (5.0%), where the percentages are of those energies' mean size. The film is taken to be this form of the crystal, though it may grow in another, or be amorphous.", "method": "Plane-wave PAW DFT in our DFT code. rev-vdW-DF2 made the structures and vibrations, from starts that learned potentials proposed, and r²SCAN+rVV10, optB88-vdW and RPBE are single points on those structures. optB88-vdW is close kin to rev-vdW-DF2, so their agreement shows little. RPBE has no dispersion, so it binds large fragments too weakly, to the slab and to each other. A star marks what is adsorbed. Energies are electronic, with no zero-point energy unless they say so. PET-MAD ran with D3 dispersion. The slab is Ni48Si24, with its lowest 32 atoms held, in a cell of 1.05 nm² by 22.5 Å, with a dipole correction. Its k-mesh is 2×2 shifted for structures and 3×3 for energies, which are extrapolated from a Gaussian smearing of 0.2 eV. Each energy had a search for lower electronic states. rev-vdW-DF2's also tested for a magnet, and the other methods have spin only where it found one. In a bond or a structure the slab's atoms are marked (s) and the layer's (l), and z is from the slab's highest atom under the layer alone. Atoms count as bonded within 1.22 times the sum of their covalent radii plus 0.1 Å, and hollows of different stacking aren't told apart. Wavenumbers are with the slab held still, so by the reduced mass the stretch of a bond to one of its atoms is too low, by up to about half where that atom is much the lighter. The layer is held still too, so the stretch of a heavy atom's bond to one of its light atoms can be several times too low. The layer's copies are spectators, and whatever the equation names is added to them. Every structure has that same count, which stay whole on the slab but are arranged anew, and its energy is taken against the layer alone, as its own search arranged it, which needn't be the lowest way. What is added can squeeze the spectators into the rest of a small cell, which can cost more than on a wide face at this coverage. Only a metal atom that is added, bare or in a complex, may bond to spectators, and not if one of its ligands is their like. Any other bond to one counts as another species, and so as another step. Whether such a layer would form, or last at a process's temperature, isn't tested here.", "the_layer_alone_in_rev-vdW-DF2": {"copies_by_their_bonds": {"P to 1 Ni": 3}}, "known_errors": ["Against 9 binding energies of H, O and small molecules on Ru, Rh and Ir, derived from measurements, the mean absolute error was 0.33 eV (29% of the mean size) in rev-vdW-DF2, 0.49 (43%) in r²SCAN+rVV10, 0.33 (29%) in optB88-vdW and 0.29 (25%) in RPBE. In rev-vdW-DF2, all of them were too strong. RPBE's error is mostly that of NH₃ and two alkanes, which it binds too weakly or not at all. In rev-vdW-DF2, 7 differences between them of over 0.2 eV (0.61 on average) were 25% off, and 100% had the right sign. So rev-vdW-DF2 missed our pass mark (0.2 eV and 25%, with differences under 50% off and 85% right in sign). Trends between faces are barely tested. No measured case had a halogen, a precursor or a large ligand, or was on Mo or a compound.", "That check is of clean faces. Among spectators only two values were checked, water's binding among O on Ru and CO's barrier to burning among O on Rh (with 0.44 of a layer, against the measured 0.5), and the mean absolute error was 0.18 eV (20% of the mean size) in rev-vdW-DF2, 0.33 (37%) in r²SCAN+rVV10, 0.18 (21%) in optB88-vdW and 0.27 (30%) in RPBE. These are too few for a pass.", "A lower arrangement may exist. A fragment that is no step's reactant has seldom had such a start.", "Of 161 random states and tops on covered faces, a search twice as long from another seed found one lower by over 0.1 eV for 29 (18%), by 1.12 eV at most, and only a higher one for 25. It found one for 1 of the 2 that had none.", "In 14 random cases with no spin in the narrower cells, VASP's r²SCAN+rVV10 gave the saddles' heights over their two ends within 0.008 eV of this program's on average (1.0% of their mean size), and 0.04 eV at worst."], "search": "The learned potential PET-MAD relaxed 64 starts, and then 32 changes to the lowest. Some were set aside, as a spectator broke up (9 starts). Another learned potential relaxed the lowest again. DFT relaxed 5 of the proposed structures.", "reaction": "CH4(g) + SiH4(g) → SiCH3* + 2.5 H2(g)", "its_energy_eV": {"covered": {"rev-vdW-DF2": -0.74, "r²SCAN+rVV10": -0.85, "optB88-vdW": -0.6, "RPBE": -0.06, "range": "0.79 eV, 140% of their mean size (0.25 eV without RPBE)", "signs": "agree"}, "clean": {"rev-vdW-DF2": -0.78, "r²SCAN+rVV10": -0.89, "optB88-vdW": -0.62, "RPBE": -0.28}}, "rise_from_the_clean_face_eV": {"rev-vdW-DF2": 0.03, "r²SCAN+rVV10": 0.03, "optB88-vdW": 0.02, "RPBE": 0.22, "range": "0.20 eV, of values near zero (0.01 eV without RPBE)", "signs": "too near zero to tell"}, "in_rev-vdW-DF2": {"bonded": "Si to 4 Ni and 3 Si", "bonded_on_the_clean_face": "Si to 4 Ni and 3 Si", "bonds_to_the_slab_Å": {"Si5–Ni(s)": [2.34, 2.34, 2.39, 2.71], "Si5–Si(s)": [2.51, 2.52, 2.71]}, "own_bonds_Å": {"C1–H2": 1.1, "C1–H3": 1.1, "C1–H4": 1.1, "C1–Si5": 1.89}, "bader_charge_e": 0.43, "bader_charges_e": {"C1": -0.7, "H2": 0.04, "H3": 0.05, "H4": 0.05, "Si5": 0.99}, "work_function_eV": {"the_layer_alone": 5.45, "with_it": 5.24}, "wavenumbers_cm-1": "125 128 144 172 234 260 673 749 764 1221 1388 1398 2950 3032 3049", "to_the_nearest_spectators_Å": ["H2–F(l) 2.62", "H4–F(l) 2.65", "H4–F(l) 3.04"], "structure_Å": "C1 0.00 0.00 2.18; H2 -0.47 0.92 2.55; H3 1.05 -0.04 2.51; H4 -0.54 -0.86 2.60; Si5 -0.13 -0.12 0.30; Ni(s) -0.22 -0.21 -2.08; Ni(s) 1.38 1.49 -1.26; Si(s) -1.90 -1.96 -0.62; Si(s) -0.79 2.11 -0.66; Si(s) 2.11 -0.67 -0.69; Ni(s) -2.22 0.29 -0.67; Ni(s) 0.37 -2.19 -0.69; F(l) 0.24 3.36 3.18; F(l) -2.02 -3.03 2.95; F(l) -3.53 -0.56 3.04"}, "run_times": ["a search for a fragment's layers with the learned potential PET-MAD (120 atoms): 4,139 s on 16 vCPUs (AMD EPYC).", "anneals by molecular dynamics, and relaxations with a learned potential, and not DFT (84 atoms): 119 s on one shared H100.", "relaxations with a learned potential, and not DFT, 2 runs (84 to 89 atoms): 1 to 2 s each on one shared H100.", "rev-vdW-DF2 relaxation of a slab in our DFT code, 10 runs (84 to 89 atoms): 105 to 355 s each on 16 vCPUs (AMD EPYC, Intel Xeon).", "rev-vdW-DF2 single point on a slab in our DFT code, with a search for lower electronic states, 3 runs (84 to 89 atoms): 38 to 503 s each on 16 vCPUs (AMD EPYC).", "a search for a fragment's poses with the learned potential PET-MAD (77 atoms): 162 s on 16 vCPUs (AMD EPYC).", "a search for a fragment's poses among spectators with the learned potential PET-MAD (89 atoms): 419 s on 16 vCPUs (AMD EPYC).", "r²SCAN+rVV10 single point on a slab in our DFT code, with a search for lower electronic states, 2 runs (84 to 89 atoms): 178 to 206 s each on 16 vCPUs (AMD EPYC, Intel Xeon).", "optB88-vdW single point on a slab in our DFT code, with a search for lower electronic states, 2 runs (84 to 89 atoms): 66 to 176 s each on 16 vCPUs (AMD EPYC, Intel Xeon).", "RPBE single point on a slab in our DFT code, with a search for lower electronic states, 2 runs (84 to 89 atoms): 46 to 64 s each on 16 vCPUs (AMD EPYC, Intel Xeon).", "rev-vdW-DF2 force constants of an adsorbate by finite differences in our DFT code (89 atoms): 691 s on 16 vCPUs (Intel Xeon)."]}